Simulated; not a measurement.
{"formula": "TiTaFe2", "space_group": "Fm-3m", "property": "plasma frequency and Fermi velocity", "method": {"name": "r²SCAN", "program": "The DFT code and BoltzTraP2 26.3.1", "known_error": "In our tests on 28 metals, its plasma frequencies missed the measured ones by 13% in the median and were mostly too high, most of all in the magnets Fe and FeSn, at 1.7 and 2.6 times the measured."}, "notes": ["BoltzTraP2 interpolated the bands from 752 irreducible k-points. The sums over the Fermi surface are at 300 K, without spin–orbit coupling. The plasma frequency is Drude's, unscreened. All electrons are taken to have one mean free path λ, which isn't calculated. Correlations that make electrons heavier are left out.", "These are the figures of the magnetic order that is given, and can change much with that order.", "The remaining notes are on the crystal's structure and ground state.", "r²SCAN puts the magnetic metals Cr, Fe and Co too low in energy beside many of their compounds, so one that has been made can seem unstable, most of all where that element is among its competing phases.", "r²SCAN can give a metal moments that are too large, or that the real one lacks, and can choose the wrong order."], "values": {"plasma_frequency_eV": 4.72, "rms_fermi_velocity_1e5_m_per_s": 4.74, "resistivity_times_mean_free_path_1e-16_ohm_m2": 10.7, "spin_polarisation_of_current_percent": 67}, "structure": {"cell": {"a": 6.036}, "sites": [["Ti", "4a", 0, 0, 0], ["Ta", "4b", 0.5, 0.5, 0.5], ["Fe", "8c", 0.25, 0.25, 0.25]], "relaxed_in": "r²SCAN", "starting_structure": "a calculated one from the Materials Project"}, "ground_state": {"method": "r²SCAN", "program": "dft", "energy_above_hull_meV_per_atom": 29, "magnetic_order": "ferrimagnetic"}, "notes_on_the_results": {"notes": ["The mean plasma frequency is 4.31 eV for the majority spin and 1.93 eV for the minority spin, which add in squares. In these sums the two spins have 0.41 and 0.11 states per eV and atom, with root-mean-square velocities of 4.88 and 4.17 × 10⁵ m/s. With one relaxation time, the current's spin polarisation is 67%, in favour of the majority spin."]}, "run_times": {"this_property": ["r²SCAN single point with band energies, 6 runs (4 atoms, 16×16×16 k-mesh, spin-polarised): from 21 s (bands at 56 k-points) to 32 s (bands at 320 k-points) on 4 vCPUs (AMD EPYC), summing to 2.6 min.", "r²SCAN single point with band energies (4 atoms, 16×16×16 k-mesh, bands at 752 k-points, spin-polarised): 10 s on 16 vCPUs (AMD EPYC).", "BoltzTraP2, band interpolation and Boltzmann transport, 4 runs (4 atoms): from 8 s (8 bands, 56 irreducible k-points) to 23 s (9 bands, 752 irreducible k-points) on 4 vCPUs (AMD EPYC), summing to 50 s.", "Together these used 17 vCPU-minutes."]}}